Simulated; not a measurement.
{"material": "amorphous Fe₆₇B₁₆Si₁₂Ta₅", "nominal_atomic_percent": {"B": 16.0, "Fe": 67.0, "Si": 12.0, "Ta": 5.0}, "how_its_cells_were_made": "The learned potential PET-OMat-S 1.0 cooled 4 melts of about 100 atoms (starting temperature 2600 to 2700 K) at 71 to 75 K/ps, with its pressure corrected to DFT's, to 45% of their starting temperature, and then to 300 K in a few ps. VASP, in r²SCAN at one k-point, with collinear spin from a ferromagnetic start, then relaxed each glass's atoms and volume at 0 K. So fast a quench leaves more disorder than a real glass has, and the composition may really crystallise or unmix.", "cell": "Number 4 of 4. One cell's values scatter about the glass's.", "atoms_in_the_cell": {"B": 17, "Fe": 69, "Si": 12, "Ta": 5}, "structure": {"method": "A learned potential's quench, relaxed in r²SCAN by VASP.", "cubic_cell_side_angstrom": 10.413, "positions_angstrom": {"B": [[2.49, 5.65, 0.7], [9.87, 7.18, 9.81], [3.44, 8.47, 9.75], [8.92, 8.45, 6.94], [0.68, 5.31, 4.71], [1.64, 9.32, 2.6], [9.1, 9.94, 5.86], [6.48, 4.28, 9.89], [3.93, 5.46, 6.51], [4.49, 7.67, 4.74], [7.31, 1.93, 10.3], [1.63, 7.1, 7.58], [6.31, 1.11, 2.59], [3.37, 6.64, 3.79], [5.27, 0.3, 7.96], [8.36, 3.63, 4.67], [9.66, 1.87, 8.0]], "Fe": [[0.08, 8.23, 8.19], [8.45, 7.59, 0.85], [3.65, 0.28, 9.49], [5.65, 0.7, 0.6], [8.4, 5.59, 9.87], [4.21, 6.81, 0.21], [3.64, 9.42, 3.78], [6.87, 4.75, 3.29], [1.83, 9.38, 0.32], [2.91, 4.7, 4.67], [6.2, 6.33, 9.13], [3.25, 1.47, 4.96], [9.68, 6.62, 3.62], [6.39, 5.64, 1.07], [5.02, 7.33, 2.65], [2.63, 7.38, 1.96], [0.23, 5.61, 0.64], [10.21, 9.31, 4.08], [1.7, 5.27, 6.57], [5.32, 8.85, 8.82], [1.54, 5.28, 2.75], [2.17, 4.95, 9.05], [5.32, 4.52, 7.82], [9.5, 1.79, 3.86], [1.46, 1.42, 0.22], [7.0, 2.48, 3.8], [0.07, 3.46, 9.65], [2.94, 7.23, 5.88], [5.44, 2.44, 9.23], [9.3, 1.42, 10.0], [0.28, 7.88, 1.69], [9.17, 10.24, 7.92], [7.13, 0.84, 8.6], [6.83, 4.06, 5.99], [0.17, 1.17, 6.11], [7.75, 9.98, 0.16], [6.93, 9.75, 6.69], [5.49, 1.99, 6.77], [6.24, 9.55, 2.38], [1.06, 3.19, 4.93], [8.35, 3.55, 0.79], [0.07, 0.14, 1.73], [7.31, 7.2, 3.05], [2.59, 8.94, 8.07], [3.37, 3.39, 6.74], [0.96, 0.57, 8.48], [2.84, 0.56, 1.98], [8.29, 6.38, 7.37], [7.83, 0.02, 4.17], [7.86, 8.26, 8.84], [9.76, 4.18, 3.34], [0.0, 7.04, 5.97], [0.75, 3.22, 7.38], [9.57, 4.59, 6.0], [1.96, 3.7, 0.82], [8.14, 1.24, 1.83], [6.09, 3.07, 1.33], [5.09, 5.7, 4.72], [3.71, 6.75, 8.24], [1.28, 0.76, 3.79], [5.58, 0.68, 4.68], [4.38, 4.51, 10.1], [8.25, 8.16, 5.12], [1.67, 7.19, 9.81], [10.36, 5.64, 8.32], [4.15, 9.17, 1.14], [2.74, 2.6, 8.94], [4.34, 9.54, 6.41], [4.55, 1.89, 2.88]], "Si": [[6.22, 8.04, 0.5], [3.85, 2.32, 0.63], [4.96, 3.32, 4.7], [1.44, 7.58, 3.98], [6.1, 8.8, 4.59], [9.96, 9.41, 10.08], [7.74, 5.96, 5.09], [2.92, 0.99, 7.2], [10.35, 2.55, 1.62], [8.65, 9.24, 2.37], [8.6, 5.55, 1.87], [2.35, 2.87, 3.01]], "Ta": [[4.14, 4.8, 2.29], [5.81, 7.16, 6.68], [8.05, 3.59, 8.32], [1.33, 9.39, 6.06], [8.09, 1.73, 6.18]]}}, "density": {"method": "The volume that VASP's r²SCAN gave after the learned potential's quench.", "known_error": "Against 31 measured amorphous metals it was 3% high on average, and its root-mean-square error in a change was 9%.", "g_per_cm3": 7.76}}